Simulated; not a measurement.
{"formula": "Ca4TiN4", "space_group": "P-1", "property": "point defect", "of": {"defect": "La on Ca's site", "site": ["Ca", "2i", 0.2611, 0.7703, 0.5189]}, "method": {"name": "r²SCAN supercell at one k-point, searched from several starting structures in PBEsol, corrected for its size, and set against HSE06's band edges", "program": "VASP 6.6.1, with our DFT code for the band edges and the permittivity, our DFT code for the search for higher spins, and pydefect 0.10.1 for the correction", "known_error": "Twenty donors' levels were 0.15 eV from measured ones on average, but the seven deeper than 0.1 eV were 0.4 off and the worst 1.4; formation energies were 0.5 eV off for Schottky and Frenkel pairs, nearly all in halides, and a like calculation of neutral oxygen vacancies was 0.8 eV off."}, "notes": ["The remaining notes are on the crystal's structure and ground state.", "The gap in r²SCAN is typically 20 to 30% too narrow, by our tests."], "caution": "Some of these results are doubtful; see the notes after them.", "values": {"host_band_gap_eV": 2.48, "stable_charges": [1, 0], "further_charges_may_be_stable": true, "transition_levels": [{"charges": "+1/0", "above_valence_band_eV": 2.24, "below_conduction_band_eV": 0.24}], "formation_energy_with_fermi_level_at_valence_band_top_eV": {"+1": -1.89, "0": 0.36, "-1": 3.11}, "formation_energy_with_fermi_level_in_mid_gap_eV": -0.65, "growth_for_these_energies": {"favours_the_defect": "most", "chemical_potentials_from_elements_at_0_K_eV": {"La": -0.29, "Ca": 0.0}, "in_equilibrium_with": ["elemental Ca", "solid LaN from our own calculations", "solid TiN from the Materials Project"]}, "unpaired_electrons": {"+1": 0, "0": 1}, "capture_of_a_carrier": {"charge_before": 0, "captures": "hole", "zero_phonon_line_eV": 2.24, "relaxation_energy_eV": 0.54, "mean_phonon_energy_meV": 48, "huang_rhys_factor": null, "classical_barrier_to_nonradiative_capture_eV": null, "emission_peak_if_radiative_eV": 1.71, "emission_width_at_300_K_eV": 0.44}}, "structure": {"cell": {"a": 5.972, "b": 6.009, "c": 8.957, "alpha": 71.69, "beta": 79.55, "gamma": 67.97}, "sites": [["Ca", "2i", 0.2287, 0.4204, 0.3231], ["Ca", "2i", 0.2358, 0.9543, 0.1063], ["Ca", "2i", 0.2611, 0.7703, 0.5189], ["Ca", "2i", 0.2706, 0.5191, 0.9274], ["Ti", "2i", 0.284, 0.1523, 0.7435], ["N", "2i", 0.0294, 0.2916, 0.8898], ["N", "2i", 0.1186, 0.1674, 0.5718], ["N", "2i", 0.482, 0.3649, 0.696], ["N", "2i", 0.487, 0.824, 0.8639]], "relaxed_in": "r²SCAN", "starting_structure": "a measured one from the Crystallography Open Database"}, "ground_state": {"method": "r²SCAN", "program": "our DFT code", "energy_above_hull_meV_per_atom": 0, "magnetic_order": "none"}, "notes_on_the_results": {"notes": ["Charges from +1 to −1 were calculated, in a supercell of 54 atoms whose images lie 9.8 Å apart. There, at one mean-value k-point, away from Γ, VASP relaxed twelve defect structures with PBEsol, and then, with r²SCAN, the best at each charge that the defect held. A relaxation stops, often at its first step in the second functional, once it is predicted to gain under 4 meV more in the first or 8 meV in the second, and that gain is counted. One that runs out of steps may have up to 50 meV left. The size correction (after Kumagai and Oba) uses a static permittivity of 14.0 to 18.1 by axis. Of three sites it is on the one that is lowest at a charge of +1, by 0.04 and 0.17 eV in PBEsol. Its other charges were started only there, and on another site its levels may differ. Of the four sites that Ca has, only three were calculated.", "Aligned by the mean electrostatic potential, HSE06's valence-band top lies 0.46 eV below r²SCAN's, and its conduction-band bottom 0.10 eV above r²SCAN's, whose gap is 1.93 eV with the supercell's settings. Unless it is said below, a deep level stays put while those edges move, so its depth changes by that edge's shift.", "No negative state was found to be stable in the gap (though the crossing (0/−1) lies only 0.27 eV inside the conduction band).", "At a charge of +1, it has 4 N at 2.40 to 2.46 Å, where Ca had 4 N at 2.38 to 2.47 Å. At a charge of 0, with one unpaired electron and 45% of the atoms' spin on one La and one Ca, it has 4 N at 2.40 to 2.55 Å, where Ca had 4 N at 2.38 to 2.47 Å.", "Where a closed shell's last filled and first empty orbitals lay close in energy and were at least partly localised, our DFT code relaxed it in r²SCAN both without spin and as a triplet. For the charge of −1, where they lay 0.27 eV apart, the triplet was then relaxed in VASP too, and there it lies 0.47 eV lower than the closed shell once the spread carriers have moved with the band edges (0.37 eV lower before), and so takes its place. No state with opposed spins and no net moment was sought.", "At a charge of 0 the defect can capture a hole from the valence-band top, which frees 2.24 eV. The atoms then move, by 1.9 amu^½ Å in mass-weighted distance, and give 0.54 eV to phonons, so the emission peaks at 1.71 eV. Of that relaxation, 0.22 eV is the correction for the cell's size, mostly for the ions' polarisation beyond it. The motion and its forces are only those within the cell. By the forces that set off that motion, the phonons' mean energy is 48 meV. That makes the band 0.38 eV wide at half its height in the cold, and 0.44 eV at 300 K. The classical barrier to capture and the Huang–Rhys factor are too sensitive to the small forces that were left on the initial structure to be given. Any error in HSE06's gap passes into these energies. Stiff modes rule the phonons' mean energy, so a Huang–Rhys factor made from it would be a lower bound. In our tests in GaN, this method's emission peaks were 0.15 to 0.9 eV too low.", "Where La has a partly filled d or f shell, its levels are less sure, since r²SCAN misplaces such a shell. At a charge of −1 the extra electrons spread widely from each of the search's usual starting structures that settled in PBEsol, whose conduction band lies too low. So four distorted starting structures were relaxed again at a k-point where that band lies 0.13 eV higher. None gave a settled structure with those electrons localised in the gap. The triplet at that charge comes from a separate test. A DX centre isn't ruled out.", "N₂ is taken as no richer than at 1000 K and 1 bar, and all else is at 0 K. With the Fermi level less than 1.89 eV above the valence-band top its energy is below zero, so it would form until it had pushed the Fermi level back.", "At a charge of −1, where it isn't stable, the last carriers may be the band's own, which only so small a cell holds near the defect. Only the nearest neighbours are listed, so longer bonds may be left out. HSE06 often makes so wide a gap too narrow, by a few tenths of an eV or, in the widest, by over 2 eV, so levels may lie further from one edge or both than is given, and one just inside the true gap may be missed. The edges' error also passes into the formation energies of charged states, and of those with a shallow or localised carrier."]}, "run_times": {"this_property": ["Our DFT code, r²SCAN single point (18 atoms, 32 k-points): 10 s on 4 vCPUs (AMD EPYC).", "Our DFT code, HSE06 single point (18 atoms, 32 k-points): 2.0 min on 16 vCPUs (AMD EPYC).", "Our DFT code, r²SCAN single point with band energies (18 atoms, 75 k-points, bands at 4 k-points): 7 s on 16 vCPUs (AMD EPYC).", "Our DFT code, r²SCAN DFPT Γ-point phonons, permittivity and Born charges with their ground state (18 atoms, 60 k-points, further k-points of its own for the field's response): 84 s on 16 vCPUs (AMD EPYC).", "pydefect, finite-size charge corrections, 18 runs: 2 to 3 s each on 4 vCPUs, summing to 45 s.", "Our DFT code, r²SCAN relaxation of a supercell's atoms, to compare its spins, 2 runs (54 atoms, 1 k-point): 1.8 min (2 steps) and 4.7 min (spin-polarised, 4 steps) on 4 vCPUs (Intel Xeon).", "Its runs, timed or not, include those on the perfect crystal, and any on an element, but not those behind its hull of competing phases."]}}